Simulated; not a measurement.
{"formula": "Pt2Si3", "space_group": "P6_3/mmc", "property": "orbital make-up of the electronic states", "method": {"name": "r²SCAN, with Löwdin's projections of the states", "program": "our DFT code", "known_error": "In our tests on 61 crystals, our DFT code and VASP agreed within 0.05 eV on a centre and 1 point on a share nine times in ten, but another choice of orbitals often changes a share by 10 to 60% of itself, and typically moves a centre by 0.1 eV, or by 0.3 for an early metal's d and 0.7 for a metal's p."}, "notes": ["Our DFT code projects the states on free atoms' orbitals, made orthogonal by Löwdin's method, and our own script averages over energy, so counts and shares are approximate.", "A shell's centre is the mean energy of the middle 80% of its filled states, over all its element's atoms, and its marks are the means around their 10% and 90% points. Its count includes its share of the bonds, so a formally empty shell has one too.", "Energies are from the Fermi level, and states are counted down to −12 eV, or −17 for Si 3p. A shell may have gaps between its marks, so its centre is a mean and needn't be a level. Weight in a distant band can pull a mark far out, and the centre too.", "Densities of states are of both spins, and are converged to about 5%, except beside narrow peaks and in dips. Those at the Fermi level are averaged over about 0.1 eV, so beside a steep edge they take in its tail.", "The rest of the states lies in shells that aren't named, such as most elements' outer s, or in no orbital, as between the atoms. Most metals' empty p shells aren't projected on, so their neighbours' counts and shares take in part of that weight.", "These states are calculated without spin–orbit coupling, which would split Pt 5d."], "values": {"filled_shells": {"Pt 5d": {"electrons_per_atom": 8.9, "centre_eV": -5.17, "lower_mark_eV": -7.6, "upper_mark_eV": -2.9}, "Si 3p": {"electrons_per_atom": 2.7, "centre_eV": -4.86, "lower_mark_eV": -9.3, "upper_mark_eV": -1.1}}, "states_at_the_fermi_level_per_eV_per_atom": 0.24, "mean_states_per_eV_per_atom_in_ranges_from_the_fermi_level": {"−1.5 to 0 eV": 0.27, "−0.3 to 0 eV": 0.25, "0 to 0.3 eV": 0.25, "0 to 1.5 eV": 0.26}, "shares_at_the_fermi_level_percent": {"Si 3p": 51, "Pt 5d": 28, "the rest": 21}, "states_at_the_fermi_level_per_eV_per_atom_of_its_element": {"Pt 5d": 0.17, "Si 3p": 0.21}}, "structure": {"cell": {"a": 3.91, "c": 12.011}, "sites": [["Pt", "4f", "1/3", "2/3", 0.1369], ["Si", "2b", 0, 0, 0.25], ["Si", "4f", "1/3", "2/3", 0.5648]], "relaxed_in": "r²SCAN", "starting_structure": "a calculated one from the Materials Project"}, "ground_state": {"method": "r²SCAN", "program": "our DFT code", "energy_above_hull_meV_per_atom": 17, "magnetic_order": "none"}, "notes_on_the_results": {"notes": ["Within 1.5 eV of the Fermi level the density of states, per eV and atom and averaged over about 0.1 eV, is highest (0.36) at the lower end of that range. Within 1.5 eV of the Fermi level it is lowest (0.23) at +0.85 eV."]}, "run_times": {"this_property": ["Our DFT code, r²SCAN single point with density of states (10 atoms, 363 k-points, 2,166-point k-mesh for the density of states): 7 s on 16 vCPUs (AMD EPYC)."]}}